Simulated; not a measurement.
{"formula": "Sc5AsS4", "space_group": "Immm", "property": "electron–phonon coupling and superconductivity", "method": {"name": "Harmonic phonons and their coupling to the electrons by linear response in r²SCAN, without spin–orbit coupling, and then the isotropic Eliashberg equations, with an assumed μ* of 0.13, the conventional value (arXiv:cond-mat/9604124), which we take at the phonons' root mean square energy", "program": "dft", "known_error": "In our tests on 39 superconductors it gave 0.3 to 5.5 times the measured transition temperature, and typically 1.3 times, on 20 its λ was typically 1.5 times the value inferred from experiment, and a few metals that hardly superconduct, or don't, got transitions of up to 12 K."}, "notes": ["The mesh of phonons stands for a supercell 11 Å wide. The electrons' smearing of 0.4 eV, with which the phonons were calculated, can hide a weak charge-density wave. For the sums over the Fermi surface, the phonons and their coupling were interpolated onto a much denser mesh.", "Our own script gets the gap at 0 K, which is Δ and not 2Δ, from the isotropic transition by Mitrović's fit, the coherence length from that gap, and the penetration depth from λ and the plasma energy, as means over directions for a crystal without defects."], "values": {"electron_phonon_coupling_lambda": 0.62, "lambda_by_the_element_that_moves": {"Sc": 0.45, "As": 0.04, "S": 0.13}, "three_lowest_branches_share_of_lambda_percent": 30, "most_strongly_coupled_share_of_the_zone_that_gives_half_of_lambda_percent": 38, "superconducting_temperature_K": 3.5, "superconducting_temperature_at_other_mu_star_K": {"0.10": 5.1, "0.16": 2.3}, "superconducting_temperature_anisotropic_K": 4.0, "superconducting_temperature_by_mcmillans_formula_K": 3.9, "superconducting_temperature_by_allen_and_dynes_formula_K": 4.0, "superconducting_gap_meV": 0.54, "gap_spread_percent": 71, "london_penetration_depth_nm": 46, "coherence_length_nm": 160, "sommerfeld_coefficient_with_phonon_enhancement_mJ_per_K2_per_mol_of_formula_units": 18, "states_of_both_spins_at_fermi_level_per_eV_per_atom": 0.47, "plasma_energy_eV": 5.4, "root_mean_square_fermi_speed_1e6_m_per_s": 0.66, "coupling_weighted_logarithmic_mean_phonon_energy_meV": 18, "coupling_weighted_root_mean_square_phonon_energy_meV": 21, "lambda_times_mean_square_phonon_energy_meV2": 280, "phonon_energy_below_which_half_of_lambda_lies_meV": 17, "highest_phonon_energy_meV": 39}, "structure": {"cell": {"a": 3.726, "b": 5.267, "c": 18.601}, "sites": [["Sc", "2a", 0, 0, 0], ["Sc", "4i", 0, 0, 0.2004], ["Sc", "4i", 0, 0, 0.3975], ["As", "2d", 0.5, 0, 0.5], ["S", "4j", 0.5, 0, 0.1011], ["S", "4j", 0.5, 0, 0.2984]], "relaxed_in": "r²SCAN", "starting_structure": "a calculated one from the Alexandria database"}, "ground_state": {"method": "r²SCAN", "program": "dft", "energy_above_hull_meV_per_atom": 13, "magnetic_order": "none"}, "notes_on_the_results": {"notes": ["The anisotropic transition temperature is from equations that let the gap vary over the Fermi surface, and follow the density of states away from the Fermi level. At a quarter of that temperature, the middle 90% of the states at the Fermi level have gaps of 0.39 to 0.80 meV, a spread of 71% of their mean.", "With an eighth of the points on the mesh for the Fermi surface, λ comes out within 1%, and the transition within 0.1 K. The full mesh's density of states is within 3% of the converged one. The phonons' own mesh wasn't refined. The phonons were calculated directly at none of the wavevectors that would double the primitive cell, so an instability there could be missed."]}, "run_times": {"this_property": ["r²SCAN single point, 2 runs (10 atoms): 5 s (64 k-points) and 17 s (480 k-points) on 4 vCPUs (Intel Xeon).", "r²SCAN relaxation (10 atoms, 240 k-points, 4 steps): 8 s on 16 vCPUs (Intel Xeon).", "r²SCAN DFPT electron–phonon coupling with its ground state, Boltzmann resistivity and Eliashberg equations (10 atoms, 243 k-points, 9-point q-mesh, 4,608-point fine k- and q-mesh): 26 min on 60 vCPUs (Intel Xeon).", "Together these used 26 vCPU-hours."]}}